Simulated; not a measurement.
{"title": "Bi in place of Ge, by its depth in H-covered Ge(111)", "sort": "surface segregation", "process": "epitaxy on Ge from the vapour, or its doping, pretreatment or contamination", "equation": "Bi (deep) + Ge (shallow) → Bi (shallow) + Ge (deep)", "surface": "H-covered Ge(111): unreconstructed. Each dangling bond bears H.", "series": [{"series": "surface segregation, as the dopant changes (crystal: Ge; face: (111); cover: H)", "what_changes": "the dopant", "here": "Bi"}, {"series": "surface segregation, as the crystal changes (dopant: Bi; face: (111); cover: H)", "what_changes": "the crystal", "here": "Ge"}, {"series": "surface segregation, as the face changes (dopant: Bi; crystal: Ge; cover: H)", "what_changes": "the face", "here": "(111)"}], "method": {"slab": "The slab has 12 atomic layers, and was built at the bulk's r²SCAN+rVV10 lattice constants. Its lowest two layers are held, as is the underside's ending of H. The top's reconstruction and cover were chosen, and weren't tested against others. The dopant was relaxed from the lattice's sites. No other form, such as an interstitial, was searched for. For this record DFT relaxed all but the 27 held atoms of the slab's 126 (BiGe₁₀₇H₁₈), in a periodic cell of 12.00 by 12.00 Å at 120° (1.25 nm²) that is 32.5 Å high.", "dft": "Plane-wave PAW DFT in our DFT code, with a cutoff of 510 eV (around which the plane waves fade out), a 2×2 mesh of k-points shifted from Γ by 0.5 and 0.5 of a step, Gaussian smearing of 0.02 eV and a dipole correction. Each gas is one molecule in a box, at the same cutoff. Structures were converged on r²SCAN+rVV10's own forces, to 0.03 eV/Å unless a doubt says otherwise, by our optimiser, in which a learned potential only chooses the next point. Each energy is then a single point with a search for lower electronic states, magnetic ones included. The values in HSE06-D3(BJ), rev-vdW-DF2 and RPBE are such single points on r²SCAN+rVV10's structures, and not those methods' own minima or saddles. RPBE has no dispersion term, so can put a state that dispersion binds, as it does a large adsorbed molecule, far too high. The values on a finer k-mesh are single points on the same structures.", "search": "Each slab was relaxed by DFT from the built lattice, with no search for rebuilt forms, so a lower form may exist.", "warnings": "The optimiser's points go through the program's interface for dynamics, which can warn of a trajectory's energy whenever the search jumps to an unrelated structure. A real change of electronic state at a given structure shows against its single point, and is then listed as a doubt."}, "known_errors": ["This sort of step missed our check against measurements. Against 6 measured segregation enthalpies on Si(001) and Ge(001), r²SCAN+rVV10 was off by 0.29 eV on average (53% of their mean size), and too low in 4. On the same structures the error was 0.30 eV (53%) in HSE06-D3(BJ), 0.26 eV (47%) in rev-vdW-DF2, 0.28 eV (51%) in RPBE. Of 9 differences over 0.3 eV between those cases, r²SCAN+rVV10 had the right sign in 8, and was off by 0.39 eV (72%) on average. The references are all one laboratory's, from growth that may not have reached equilibrium, and no compound was checked.", "On our structures, mostly of non-metals, VASP's single points repeated 133 of r²SCAN+rVV10's barriers to 0.008 eV on average (1% of their mean size), and 159 reaction energies to 0.012 eV (1%). A finer k-mesh moved such values by under 0.01 eV on average (under 1%), and by 0.17 eV at most.", "Segregation energies can depend more on the k-mesh than that average, where the dopant gives a carrier. A dopant can also give its carrier to the surface's own states, and its energy then needn't have levelled off by the deep reference's layer.", "Energies are electronic ones, extrapolated to no smearing, with no zero-point, thermal or entropy terms and no spin–orbit coupling. They hold for this slab and coverage, and the slab's size wasn't varied for this case."], "values": [{"quantity": "segregation energy to the top atomic layer", "definition": "The neutral slab's energy with the Bi atom there, less that with it in the eighth atomic layer, so it's negative where the shallower site is favoured. There is one Bi atom to 125 Å² of the face, so neither state is the dilute bulk's. In a covered site the Bi atom starts bonded to that site's H.", "eV": {"r²SCAN+rVV10": -0.05, "HSE06-D3(BJ)": 0.03, "rev-vdW-DF2": 0.07, "RPBE": 0.03, "r²SCAN+rVV10 on a finer k-mesh": -0.07}, "agreement": "The slab's 3 methods with dispersion disagree on the sign, and span 0.12 eV."}, {"quantity": "segregation energy to the second atomic layer", "definition": "As for the value before, at this site.", "eV": {"r²SCAN+rVV10": 0.07, "HSE06-D3(BJ)": 0.14, "rev-vdW-DF2": 0.11, "RPBE": 0.12, "r²SCAN+rVV10 on a finer k-mesh": 0.08}, "agreement": "The slab's 3 methods with dispersion agree on the sign, and span 0.07 eV. RPBE, without dispersion, has the same sign as r²SCAN+rVV10."}, {"quantity": "segregation energy to the third atomic layer", "definition": "As for the value before, at this site.", "eV": {"r²SCAN+rVV10": 0.0, "HSE06-D3(BJ)": 0.03, "rev-vdW-DF2": -0.01, "RPBE": -0.02, "r²SCAN+rVV10 on a finer k-mesh": -0.01}, "agreement": "The slab's 3 methods with dispersion lie on both sides of zero, and span 0.04 eV."}, {"quantity": "segregation energy to the fourth atomic layer", "definition": "As for the value before, at this site.", "eV": {"r²SCAN+rVV10": 0.02, "HSE06-D3(BJ)": 0.02, "rev-vdW-DF2": 0.02, "RPBE": 0.01, "r²SCAN+rVV10 on a finer k-mesh": 0.01}, "agreement": "The slab's 3 methods with dispersion agree on the sign, and span 0.00 eV."}, {"quantity": "segregation energy to the top atomic layer, with that site's H gone to the gas as ½ H₂", "definition": "The energy of the slab with a bare Bi atom in its top layer and of half a H₂ molecule, less that of the wholly covered slab with the Bi atom in the eighth atomic layer.", "eV": {"r²SCAN+rVV10": -1.59, "HSE06-D3(BJ)": -1.59, "rev-vdW-DF2": -1.4, "RPBE": -1.53, "r²SCAN+rVV10 on a finer k-mesh": -1.6}, "agreement": "The slab's 3 methods with dispersion agree on the sign, and span 0.19 eV, or 12% of r²SCAN+rVV10's value. RPBE, without dispersion, has the same sign as r²SCAN+rVV10."}], "notes": ["In HSE06-D3(BJ) the total moment of 4 of the states doesn't fit the number of electrons, since levels are partly filled over the k-points. A state with a gap may lie lower in that method."], "states": {"about": "All of these are r²SCAN+rVV10's, unless a key names another method. An atom's number is its place in the cell, and a bonded neighbour is any atom within about 1.3 times the sum of the covalent radii, which at a saddle can be a mere contact. Bader's charges are left out where their basins were doubtful, and on a slab with covalent bonds between like atoms, where their signs can mislead. Löwdin's are on another scale, and are too positive by the electrons that their orbitals miss, as their mean shows. Atoms' moments are Hirshfeld's. A slab's gap and edges are those of the whole thin slab at its k-points, surface states and underside included, so they aren't the material's own. Those points omit Γ, so they can overstate even the slab's gap, and serve only to compare states. Where a molecule has no bound empty level, its LUMO is a state of its box. The dipole is the whole cell's, and is positive where its positive end is on top.", "each": [{"state": "Bi in the top atomic layer", "formula": "BiGe₁₀₇H₁₈", "forms_relaxed_by_dft": 1, "bonded_neighbours_Å": {"Bi5": "H125 1.87, Ge14 2.73, Ge17 2.73, Ge18 3.08"}, "loewdin_charges_e": {"Bi5": 0.29, "mean of all atoms": 0.03}, "moments_muB": {"cell": 1.0, "Ge18": 0.36, "H125": 0.13}, "gap_eV": {"r²SCAN+rVV10": 0.46, "HSE06-D3(BJ)": 0.74}, "band_edges_from_the_vacuum_eV": {"r²SCAN+rVV10": {"highest_filled": -4.51, "lowest_empty": -4.05}, "HSE06-D3(BJ)": {"highest_filled": -4.65, "lowest_empty": -3.91}}, "dipole_e_Å": 0.0, "positions_Å": "Bi5 1.83 5.65 25.47; Ge14 2.00 3.42 23.90; Ge17 -0.02 6.91 23.90; Ge18 4.06 6.94 23.77; H125 0.39 4.80 26.29"}, {"state": "Bi in the second atomic layer", "formula": "BiGe₁₀₇H₁₈", "forms_relaxed_by_dft": 1, "bonded_neighbours_Å": {"Bi14": "Ge2 2.70, Ge1 2.70, Ge5 2.70, Ge23 2.77"}, "loewdin_charges_e": {"Bi14": 0.31, "mean of all atoms": 0.03}, "gap_eV": {"r²SCAN+rVV10": 0.0, "HSE06-D3(BJ)": 0.0}, "dipole_e_Å": 0.15, "positions_Å": "Ge1 -0.28 2.14 24.84; Ge2 4.19 2.20 24.80; Ge5 2.01 6.10 24.84; Bi14 1.94 3.50 24.10; Ge23 1.99 3.47 21.33"}, {"state": "Bi in the third atomic layer", "formula": "BiGe₁₀₇H₁₈", "forms_relaxed_by_dft": 1, "bonded_neighbours_Å": {"Bi23": "Ge28 2.70, Ge32 2.70, Ge31 2.71, Ge14 2.76"}, "loewdin_charges_e": {"Bi23": 0.3, "mean of all atoms": 0.03}, "gap_eV": {"r²SCAN+rVV10": 0.0, "HSE06-D3(BJ)": 0.0}, "dipole_e_Å": 0.14, "positions_Å": "Ge14 1.94 3.50 24.38; Bi23 1.97 3.48 21.62; Ge28 1.95 0.99 20.55; Ge31 -0.19 4.73 20.57; Ge32 4.12 4.74 20.55"}, {"state": "Bi in the fourth atomic layer", "formula": "BiGe₁₀₇H₁₈", "forms_relaxed_by_dft": 1, "bonded_neighbours_Å": {"Bi31": "Ge26 2.69, Ge22 2.69, Ge23 2.70, Ge40 2.71"}, "loewdin_charges_e": {"Bi31": 0.32, "mean of all atoms": 0.03}, "gap_eV": {"r²SCAN+rVV10": 0.0, "HSE06-D3(BJ)": 0.0}, "dipole_e_Å": 0.13, "positions_Å": "Ge22 -2.20 3.36 21.57; Ge23 2.17 3.37 21.58; Ge26 -0.01 7.16 21.57; Bi31 -0.02 4.63 20.64; Ge40 -0.01 4.63 17.93"}, {"state": "Bi in the eighth atomic layer", "formula": "BiGe₁₀₇H₁₈", "forms_relaxed_by_dft": 1, "bonded_neighbours_Å": {"Bi68": "Ge59 2.69, Ge55 2.69, Ge56 2.70, Ge77 2.70"}, "loewdin_charges_e": {"Bi68": 0.33, "mean of all atoms": 0.03}, "gap_eV": {"r²SCAN+rVV10": 0.0, "HSE06-D3(BJ)": 0.0}, "dipole_e_Å": -0.04, "positions_Å": "Ge55 -0.20 2.20 15.02; Ge56 4.19 2.20 15.03; Ge59 1.99 6.00 15.02; Bi68 1.99 3.47 14.13; Ge77 2.00 3.47 11.43"}, {"state": "Bi in the top atomic layer, without that site's H", "formula": "BiGe₁₀₇H₁₇", "forms_relaxed_by_dft": 1, "bonded_neighbours_Å": {"Bi5": "Ge14 2.71, Ge18 2.71, Ge17 2.71"}, "loewdin_charges_e": {"Bi5": 0.22, "mean of all atoms": 0.03}, "gap_eV": {"r²SCAN+rVV10": 1.1, "HSE06-D3(BJ)": 1.44}, "band_edges_from_the_vacuum_eV": {"r²SCAN+rVV10": {"highest_filled": -4.51, "lowest_empty": -3.41}, "HSE06-D3(BJ)": {"highest_filled": -4.67, "lowest_empty": -3.22}}, "dipole_e_Å": 0.04, "positions_Å": "Bi5 2.02 5.76 25.24; Ge14 2.02 3.43 23.85; Ge17 0.00 6.93 23.85; Ge18 4.04 6.93 23.85"}, {"state": "H₂ in the gas", "formula": "H₂", "bonded_neighbours_Å": {"H1": "H2 0.74"}, "loewdin_charges_e": {"H1": 0.04, "mean of all atoms": 0.04}, "homo_lumo_gap_eV": {"r²SCAN+rVV10": 10.91, "HSE06-D3(BJ)": 11.48}}]}, "run_times": ["r²SCAN+rVV10 relaxation in our DFT code, with the learned potential PET-MAD choosing the steps, 5 runs (126 atoms): 321 to 2,986 s each on 32 vCPUs (AMD EPYC, Intel Xeon).", "r²SCAN+rVV10 single point in our DFT code, with a search for lower electronic states, 6 runs (125 to 126 atoms): 200 to 432 s each on 32 vCPUs (AMD EPYC, Intel Xeon).", "r²SCAN+rVV10 relaxation in our DFT code, with the learned potential PET-MAD choosing the steps (125 atoms): 220 s on 16 vCPUs (Intel Xeon).", "r²SCAN+rVV10 single point in our DFT code, with a search for lower electronic states (125 atoms): 314 s on 16 vCPUs (AMD EPYC).", "r²SCAN+rVV10 relaxation of a molecule in our DFT code, with the learned potential PET-MAD choosing the steps (2 atoms): 15 s on 8 vCPUs (AMD EPYC).", "r²SCAN+rVV10 single point of a molecule in our DFT code, with a search for lower electronic states, 2 runs (2 atoms): 18 to 20 s each on 8 vCPUs (AMD EPYC).", "rev-vdW-DF2 single point in our DFT code, with a search for lower electronic states, 5 runs (126 atoms): 114 to 164 s each on 32 vCPUs (AMD EPYC).", "RPBE single point in our DFT code, with a search for lower electronic states, 5 runs (126 atoms): 111 to 335 s each on 32 vCPUs (AMD EPYC, Intel Xeon).", "HSE06-D3(BJ) single point in our DFT code, with a search for lower electronic states, 6 runs (125 to 126 atoms): 36 to 46 s each on one H100.", "r²SCAN+rVV10 single point in our DFT code, with a search for lower electronic states, 5 runs (126 atoms): 532 to 954 s each on 60 vCPUs (AMD EPYC).", "rev-vdW-DF2 single point in our DFT code, with a search for lower electronic states (125 atoms): 487 s on 16 vCPUs (AMD EPYC 9755).", "RPBE single point in our DFT code, with a search for lower electronic states (125 atoms): 381 s on 16 vCPUs (Intel Xeon 6975P-C).", "rev-vdW-DF2 single point of a molecule in our DFT code, with a search for lower electronic states (2 atoms): 9 s on 8 vCPUs (AMD EPYC).", "RPBE single point of a molecule in our DFT code, with a search for lower electronic states (2 atoms): 6 s on 8 vCPUs (AMD EPYC).", "HSE06-D3(BJ) single point of a molecule in our DFT code, with a search for lower electronic states (2 atoms): 9 s on 8 vCPUs (AMD EPYC).", "ωB97M-V single point of a molecule in our DFT code, with a search for lower electronic states (2 atoms): 22 s on 8 vCPUs (AMD EPYC)."]}